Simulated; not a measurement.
{"material": "amorphous Ta₀.₆Ti₀.₄O₂.₃ on GaAs", "family": "amorphous insulators on silicon, germanium and other cubic channels", "design": {"channel": "GaAs", "host": "Ta", "guest": "Ti", "share": 0.4, "nitrogen": 0}, "what": "one periodic stack of amorphous Ta₀.₆Ti₀.₄O₂.₃ and GaAs(001), with two interfaces", "formula": "Ga48Ta24Ti16As40O104", "method": "A stack is periodic, with two abrupt interfaces on GaAs(001), and has no native oxide, interlayer, hydrogen or fixed charge. Both of the channel's faces end in Ga. The insulator has just enough extra anions to take the electrons of the faces' cut bonds. The insulator was melted and quenched between the faces by the learned potential PET-MAD, with every mass set to 25 u, under restraints that keep the channel whole, its back bonds free of anions, the anions apart and the film unpolarised. Then r²SCAN relaxed it for up to about eight steps at one k-point, with the channel's inner planes held, and lined up the two sides by the potentials at their atoms. The insulator's edges are medians over 6 cells of the glass alone, which PET-MAD quenched and r²SCAN relaxed. They are from PBE0 with 1/ε∞ of exact exchange, in one snapshot of PET-MAD's zero-point and 300 K vibrations. The channel's edges are HSE06's at r²SCAN's lattice, with the valence edge raised as spin–orbit coupling raises r²SCAN's. The code is our DFT code, but for the channel's lattice and spin–orbit shift and the glass's ε∞, which are VASP's.", "check_against_measurements": {"summary": "This method failed its check, against internal photoemission from one group on 12 channels and photoemission from seven groups on silicon. Between channels, a change in the insulator's conduction edge over the channel's valence edge was 0.68 eV off (root mean square), where 0.5 was allowed and predicting no change gives 0.70. A change of insulator was 0.69 eV off for electrons, against 0.64, and 0.87 for holes, against 0.92. Without silica, both were about twice as far off as predicting no change. Against internal photoemission, the conduction edges of insulators other than silica lay 0.5 eV too low on silicon, on average, and 0.5 eV too high on germanium. Barriers for holes were 0.7 eV too high on average, and Al₂O₃'s and HfO₂'s on silicon 0.9 to 2.3 eV too high. Nine of the alloy channels weren't compared, SiGe among them. The channel's gap, which the barrier for electrons subtracts, is unchecked, as are the density, the permittivity and the bonds.", "properties": {}}, "caveats": ["The potential feels no long-range field, and it sets where the ions near the interface end up, and so the interface's dipole. Melting eight pairs again in r²SCAN moved their mean barriers by up to 0.7 eV, and the standard errors leave that out.", "A stack has a gap if r²SCAN gives it over 0.3 eV at its one k-point. The others are averaged in, and the mean is unsound if they are the majority.", "By our own rule, a cell is partly crystallised if its cations' strongest Bragg peak is over half a perfect crystal's. Glassy ones have 0.15 to 0.4 of it, and some lie between.", "The hybrid's gaps of these glasses can miss those of real films by about 2 eV either way. Silica's is 9.9 eV against a measured 8.9 (Afanas'ev and Stesmans, 2000)."], "this_stack": {"electron_barrier_ev": 0.704, "hole_barrier_ev": 3.367, "r2scan_gap_at_one_k_point_ev": 1.002}, "mean_of_all_stacks": {"electron_barrier_ev": 0.857, "hole_barrier_ev": 3.214, "percent_with_a_gap": 100.0}, "partly_crystallised": false, "strongest_bragg_peak_of_the_cations": 0.24, "mean_atom_of_the_channel_faces": {"bonds_to_insulator_anions": 2.062, "bonds_to_insulator_cations": 0.062, "bonds_along_the_face": 0.0, "share_with_under_four_bonds": 0.0}, "largest_force_left_ev_angstrom": 0.631, "quench_ps": 14.1, "structure_from_learned_potential": {"lattice_angstrom": [[11.336, 0.0, 0.0], [0.0, 11.336, 0.0], [0.0, 0.0, 32.792]], "sites_fractional": [["Ga", 0.0215, 0.0266, 0.43], ["Ga", 0.2358, 0.2342, 0.4235], ["Ga", 0.0021, 0.5071, 0.4283], ["Ga", 0.2055, 0.7258, 0.4248], ["Ga", 0.537, 0.0143, 0.4545], ["Ga", 0.7944, 0.3111, 0.436], ["Ga", 0.5238, 0.5141, 0.4326], ["Ga", 0.7199, 0.7248, 0.4314], ["As", 0.1274, 0.3805, 0.3857], ["As", 0.3886, 0.1152, 0.3931], ["As", 0.1171, 0.8812, 0.3851], ["As", 0.3722, 0.6248, 0.3916], ["As", 0.635, 0.3797, 0.3891], ["As", 0.8748, 0.1397, 0.3925], ["As", 0.6221, 0.8877, 0.3949], ["As", 0.8718, 0.631, 0.3875], ["Ga", 0.9996, 0.251, 0.3455], ["Ga", 0.258, 0.0035, 0.3462], ["Ga", 0.9949, 0.7512, 0.3441], ["Ga", 0.2558, 0.503, 0.345], ["Ga", 0.5028, 0.249, 0.3482], ["Ga", 0.7511, 0.0045, 0.3491], ["Ga", 0.4975, 0.7577, 0.3493], ["Ga", 0.7525, 0.5024, 0.3448], ["As", 0.125, 0.125, 0.3025], ["As", 0.375, 0.375, 0.3025], ["As", 0.125, 0.625, 0.3025], ["As", 0.375, 0.875, 0.3025], ["As", 0.625, 0.125, 0.3025], ["As", 0.875, 0.375, 0.3025], ["As", 0.625, 0.625, 0.3025], ["As", 0.875, 0.875, 0.3025], ["Ga", 0.0, 0.0, 0.2593], ["Ga", 0.25, 0.25, 0.2593], ["Ga", 0.0, 0.5, 0.2593], ["Ga", 0.25, 0.75, 0.2593], ["Ga", 0.5, 0.0, 0.2593], ["Ga", 0.75, 0.25, 0.2593], ["Ga", 0.5, 0.5, 0.2593], ["Ga", 0.75, 0.75, 0.2593], ["As", 0.125, 0.375, 0.2161], ["As", 0.375, 0.125, 0.2161], ["As", 0.125, 0.875, 0.2161], ["As", 0.375, 0.625, 0.2161], ["As", 0.625, 0.375, 0.2161], ["As", 0.875, 0.125, 0.2161], ["As", 0.625, 0.875, 0.2161], ["As", 0.875, 0.625, 0.2161], ["Ga", 0.0, 0.25, 0.1729], ["Ga", 0.25, 0.0, 0.1729], ["Ga", 0.0, 0.75, 0.1729], ["Ga", 0.25, 0.5, 0.1729], ["Ga", 0.5, 0.25, 0.1729], ["Ga", 0.75, 0.0, 0.1729], ["Ga", 0.5, 0.75, 0.1729], ["Ga", 0.75, 0.5, 0.1729], ["As", 0.125, 0.125, 0.1296], ["As", 0.375, 0.375, 0.1296], ["As", 0.125, 0.625, 0.1296], ["As", 0.375, 0.875, 0.1296], ["As", 0.625, 0.125, 0.1296], ["As", 0.875, 0.375, 0.1296], ["As", 0.625, 0.625, 0.1296], ["As", 0.875, 0.875, 0.1296], ["Ga", 0.9974, 0.0015, 0.0873], ["Ga", 0.2522, 0.2523, 0.0866], ["Ga", 0.9954, 0.5046, 0.0884], ["Ga", 0.2507, 0.7539, 0.0871], ["Ga", 0.4992, 0.0034, 0.0834], ["Ga", 0.7471, 0.2493, 0.0862], ["Ga", 0.4991, 0.5013, 0.0846], ["Ga", 0.7458, 0.7519, 0.086], ["As", 0.1253, 0.3856, 0.0471], ["As", 0.3724, 0.1346, 0.0395], ["As", 0.1266, 0.8831, 0.0448], ["As", 0.3706, 0.6326, 0.0422], ["As", 0.6298, 0.3756, 0.0413], ["As", 0.8703, 0.1202, 0.0435], ["As", 0.6307, 0.8788, 0.0399], ["As", 0.8716, 0.6249, 0.0438], ["Ga", 0.0045, 0.2508, 0.0089], ["Ga", 0.2176, 0.033, 0.0008], ["Ga", 0.9956, 0.7598, 0.0051], ["Ga", 0.203, 0.5479, 0.0056], ["Ga", 0.4996, 0.2625, 0.9965], ["Ga", 0.7774, 0.979, 0.9951], ["Ga", 0.5014, 0.7533, 0.9996], ["Ga", 0.7905, 0.4642, 0.0012], ["O", 0.5665, 0.73, 0.8163], ["O", 0.7579, 0.2692, 0.9193], ["O", 0.5817, 0.1538, 0.967], ["Ti", 0.2948, 0.4721, 0.8351], ["Ti", 0.4324, 0.2941, 0.5027], ["O", 0.3001, 0.2312, 0.5483], ["O", 0.8546, 0.248, 0.6979], ["O", 0.1351, 0.5649, 0.7335], ["O", 0.0361, 0.2636, 0.7817], ["Ti", 0.2866, 0.2461, 0.608], ["O", 0.8608, 0.8442, 0.5552], ["O", 0.977, 0.3725, 0.5951], ["O", 0.4401, 0.2493, 0.6239], ["O", 0.2414, 0.7353, 0.9246], ["O", 0.7522, 0.2708, 0.5695], ["O", 0.3121, 0.135, 0.7274], ["O", 0.6334, 0.5869, 0.8789], ["Ta", 0.3409, 0.8748, 0.9199], ["Ta", 0.1134, 0.1183, 0.9187], ["O", 0.4135, 0.8599, 0.9703], ["Ti", 0.6756, 0.7529, 0.7759], ["Ti", 0.739, 0.1494, 0.7157], ["O", 0.0602, 0.7973, 0.7973], ["O", 0.0461, 0.115, 0.7147], ["O", 0.9272, 0.4741, 0.7794], ["O", 0.7753, 0.502, 0.946], ["Ta", 0.8347, 0.9235, 0.5058], ["O", 0.3975, 0.0994, 0.8138], ["O", 0.2288, 0.0043, 0.5194], ["Ta", 0.2217, 0.784, 0.8207], ["Ti", 0.8208, 0.4753, 0.8194], ["Ti", 0.8775, 0.8819, 0.9189], ["O", 0.1771, 0.0437, 0.7856], ["O", 0.9021, 0.8723, 0.9783], ["O", 0.2255, 0.3966, 0.6016], ["Ti", 0.9422, 0.8139, 0.749], ["O", 0.4596, 0.4093, 0.4691], ["O", 0.0229, 0.2639, 0.9158], ["O", 0.1074, 0.1489, 0.9812], ["O", 0.5806, 0.6496, 0.9672], ["O", 0.8542, 0.7429, 0.7905], ["O", 0.1539, 0.4879, 0.8103], ["O", 0.4616, 0.9598, 0.7346], ["Ti", 0.0023, 0.219, 0.677], ["O", 0.2475, 0.8797, 0.8631], ["Ta", 0.1819, 0.1606, 0.5129], ["O", 0.9389, 0.0873, 0.8239], ["Ti", 0.5294, 0.3274, 0.677], ["O", 0.4385, 0.379, 0.9633], ["O", 0.6155, 0.626, 0.4537], ["O", 0.5178, 0.1574, 0.487], ["O", 0.0587, 0.7823, 0.708], ["Ta", 0.3669, 0.1545, 0.8682], ["O", 0.9039, 0.3534, 0.9813], ["O", 0.9472, 0.1599, 0.6248], ["Ta", 0.5912, 0.4608, 0.7774], ["Ti", 0.1532, 0.6626, 0.511], ["O", 0.3684, 0.3671, 0.686], ["O", 0.5149, 0.3553, 0.5474], ["O", 0.1812, 0.2287, 0.655], ["Ti", 0.5825, 0.2854, 0.5901], ["O", 0.4576, 0.4967, 0.8079], ["O", 0.9684, 0.9715, 0.4795], ["O", 0.2063, 0.495, 0.884], ["O", 0.7671, 0.0146, 0.6877], ["O", 0.9919, 0.5137, 0.9195], ["O", 0.6977, 0.0757, 0.8609], ["O", 0.0806, 0.3502, 0.7062], ["O", 0.2225, 0.9903, 0.9453], ["Ta", 0.655, 0.1476, 0.9154], ["Ta", 0.688, 0.1544, 0.5236], ["O", 0.0457, 0.1994, 0.5403], ["O", 0.7495, 0.1304, 0.7716], ["O", 0.4126, 0.0147, 0.8971], ["O", 0.354, 0.9136, 0.6601], ["O", 0.1053, 0.6786, 0.8568], ["Ta", 0.1235, 0.62, 0.915], ["O", 0.6901, 0.3656, 0.8066], ["O", 0.3243, 0.6535, 0.831], ["Ta", 0.2507, 0.2771, 0.7081], ["O", 0.247, 0.3539, 0.7592], ["O", 0.3283, 0.7167, 0.6988], ["O", 0.7534, 0.776, 0.9223], ["O", 0.8594, 0.6088, 0.8514], ["O", 0.1443, 0.5858, 0.6451], ["O", 0.0755, 0.7654, 0.5427], ["O", 0.5696, 0.418, 0.7237], ["Ta", 0.4896, 0.6473, 0.858], ["O", 0.5596, 0.7349, 0.7361], ["O", 0.9913, 0.0153, 0.9129], ["O", 0.4489, 0.9033, 0.4835], ["Ta", 0.3205, 0.8592, 0.513], ["Ti", 0.9117, 0.2225, 0.5773], ["Ta", 0.9005, 0.3761, 0.9177], ["Ti", 0.3401, 0.0247, 0.7689], ["O", 0.3023, 0.8598, 0.7783], ["O", 0.5945, 0.1951, 0.698], ["O", 0.2286, 0.4955, 0.9536], ["O", 0.3066, 0.6907, 0.5245], ["O", 0.8345, 0.0823, 0.541], ["O", 0.4208, 0.5069, 0.8866], ["O", 0.8668, 0.8289, 0.6354], ["O", 0.9236, 0.9654, 0.7594], ["O", 0.6852, 0.0049, 0.4902], ["Ta", 0.17, 0.668, 0.6934], ["O", 0.329, 0.324, 0.8531], ["O", 0.0918, 0.6505, 0.9788], ["O", 0.1979, 0.1096, 0.8695], ["O", 0.7318, 0.2612, 0.4842], ["O", 0.1173, 0.5293, 0.5416], ["O", 0.8731, 0.3827, 0.8606], ["Ta", 0.4643, 0.8295, 0.7017], ["O", 0.2839, 0.2376, 0.9227], ["O", 0.7998, 0.7849, 0.7189], ["O", 0.5927, 0.8416, 0.6648], ["O", 0.5182, 0.214, 0.8884], ["O", 0.2063, 0.8122, 0.4732], ["Ta", 0.9464, 0.7438, 0.8434], ["Ta", 0.7825, 0.0259, 0.8165], ["Ti", 0.7541, 0.8639, 0.6732], ["O", 0.7047, 0.5782, 0.7822], ["O", 0.7967, 0.7956, 0.4744], ["Ta", 0.0892, 0.4896, 0.5958], ["O", 0.2384, 0.0816, 0.6027], ["O", 0.8601, 0.8864, 0.8559], ["O", 0.4593, 0.7714, 0.8927], ["O", 0.9107, 0.4045, 0.455], ["Ta", 0.2637, 0.9282, 0.6144], ["O", 0.3551, 0.8722, 0.5717], ["Ta", 0.332, 0.3982, 0.9206], ["Ti", 0.6888, 0.6331, 0.9286], ["O", 0.966, 0.6238, 0.5988], ["O", 0.5791, 0.1343, 0.5676], ["Ta", 0.0314, 0.0995, 0.7752], ["O", 0.6224, 0.3746, 0.6367], ["Ta", 0.0829, 0.418, 0.7645], ["O", 0.1166, 0.8481, 0.6192], ["O", 0.9827, 0.7611, 0.9075], ["O", 0.1091, 0.613, 0.4553], ["Ta", 0.9745, 0.7827, 0.5928], ["O", 0.7528, 0.0138, 0.9399], ["O", 0.2754, 0.2714, 0.4777], ["O", 0.1289, 0.133, 0.4539], ["O", 0.6931, 0.9058, 0.7905]]}, "structure_after_r2scan": {"lattice_angstrom": [[11.336, 0.0, 0.0], [0.0, 11.336, 0.0], [0.0, 0.0, 32.792]], "sites_fractional": [["Ga", 0.0235, 0.0198, 0.429], ["Ga", 0.2384, 0.2307, 0.4237], ["Ga", 0.0016, 0.5002, 0.4275], ["Ga", 0.2055, 0.7209, 0.4237], ["Ga", 0.5384, 0.0068, 0.4531], ["Ga", 0.7953, 0.3051, 0.4355], ["Ga", 0.5247, 0.5089, 0.432], ["Ga", 0.722, 0.7182, 0.4319], ["As", 0.1297, 0.3764, 0.3859], ["As", 0.39, 0.1126, 0.3932], ["As", 0.1188, 0.8772, 0.3841], ["As", 0.3735, 0.6217, 0.3919], ["As", 0.636, 0.3752, 0.3888], ["As", 0.8767, 0.136, 0.3926], ["As", 0.6267, 0.8832, 0.395], ["As", 0.8727, 0.6275, 0.3877], ["Ga", 0.9997, 0.2499, 0.3454], ["Ga", 0.2582, 0.0031, 0.346], ["Ga", 0.9937, 0.7491, 0.3438], ["Ga", 0.2557, 0.5022, 0.3449], ["Ga", 0.5019, 0.248, 0.3479], ["Ga", 0.7521, 0.0034, 0.3487], ["Ga", 0.4983, 0.7562, 0.3492], ["Ga", 0.7516, 0.5008, 0.3448], ["As", 0.125, 0.125, 0.3025], ["As", 0.375, 0.375, 0.3025], ["As", 0.125, 0.625, 0.3025], ["As", 0.375, 0.875, 0.3025], ["As", 0.625, 0.125, 0.3025], ["As", 0.875, 0.375, 0.3025], ["As", 0.625, 0.625, 0.3025], ["As", 0.875, 0.875, 0.3025], ["Ga", 0.0, 0.0, 0.2593], ["Ga", 0.25, 0.25, 0.2593], ["Ga", 0.0, 0.5, 0.2593], ["Ga", 0.25, 0.75, 0.2593], ["Ga", 0.5, 0.0, 0.2593], ["Ga", 0.75, 0.25, 0.2593], ["Ga", 0.5, 0.5, 0.2593], ["Ga", 0.75, 0.75, 0.2593], ["As", 0.125, 0.375, 0.2161], ["As", 0.375, 0.125, 0.2161], ["As", 0.125, 0.875, 0.2161], ["As", 0.375, 0.625, 0.2161], ["As", 0.625, 0.375, 0.2161], ["As", 0.875, 0.125, 0.2161], ["As", 0.625, 0.875, 0.2161], ["As", 0.875, 0.625, 0.2161], ["Ga", 0.0, 0.25, 0.1729], ["Ga", 0.25, 0.0, 0.1729], ["Ga", 0.0, 0.75, 0.1729], ["Ga", 0.25, 0.5, 0.1729], ["Ga", 0.5, 0.25, 0.1729], ["Ga", 0.75, 0.0, 0.1729], ["Ga", 0.5, 0.75, 0.1729], ["Ga", 0.75, 0.5, 0.1729], ["As", 0.125, 0.125, 0.1296], ["As", 0.375, 0.375, 0.1296], ["As", 0.125, 0.625, 0.1296], ["As", 0.375, 0.875, 0.1296], ["As", 0.625, 0.125, 0.1296], ["As", 0.875, 0.375, 0.1296], ["As", 0.625, 0.625, 0.1296], ["As", 0.875, 0.875, 0.1296], ["Ga", 0.9999, 0.9984, 0.0872], ["Ga", 0.2538, 0.2496, 0.0866], ["Ga", 0.9977, 0.5016, 0.0881], ["Ga", 0.2525, 0.7512, 0.0876], ["Ga", 0.4999, 0.0018, 0.0834], ["Ga", 0.7477, 0.2477, 0.0863], ["Ga", 0.501, 0.4987, 0.0848], ["Ga", 0.7474, 0.7493, 0.0858], ["As", 0.1255, 0.3789, 0.0464], ["As", 0.3712, 0.1302, 0.0384], ["As", 0.1301, 0.878, 0.0445], ["As", 0.3686, 0.6262, 0.0426], ["As", 0.6295, 0.3706, 0.0404], ["As", 0.8701, 0.1164, 0.0438], ["As", 0.6303, 0.8749, 0.0397], ["As", 0.8713, 0.6187, 0.0428], ["Ga", 0.0046, 0.2436, 0.0082], ["Ga", 0.2154, 0.0281, 0.9995], ["Ga", 0.0008, 0.7511, 0.0057], ["Ga", 0.205, 0.538, 0.0048], ["Ga", 0.5014, 0.2542, 0.9952], ["Ga", 0.7807, 0.9725, 0.9961], ["Ga", 0.4977, 0.748, 0.001], ["Ga", 0.795, 0.4518, 0.0013], ["O", 0.5602, 0.6639, 0.8098], ["O", 0.7544, 0.2566, 0.9202], ["O", 0.5791, 0.1406, 0.9659], ["Ti", 0.3025, 0.4535, 0.8308], ["Ti", 0.4355, 0.2852, 0.5022], ["O", 0.3066, 0.2116, 0.5477], ["O", 0.8613, 0.1991, 0.7009], ["O", 0.1569, 0.5136, 0.7345], ["O", 0.0069, 0.2254, 0.7809], ["Ti", 0.2926, 0.2316, 0.606], ["O", 0.8725, 0.8391, 0.5559], ["O", 0.9786, 0.356, 0.5935], ["O", 0.442, 0.2446, 0.6244], ["O", 0.2395, 0.727, 0.9231], ["O", 0.7555, 0.2598, 0.5685], ["O", 0.3264, 0.0794, 0.7199], ["O", 0.6466, 0.6048, 0.8824], ["Ta", 0.3356, 0.8664, 0.9193], ["Ta", 0.1132, 0.1155, 0.9169], ["O", 0.4127, 0.85, 0.9684], ["Ti", 0.6828, 0.7409, 0.7731], ["Ti", 0.7348, 0.1144, 0.7176], ["O", 0.0583, 0.7725, 0.7954], ["O", 0.0844, 0.1057, 0.7111], ["O", 0.9273, 0.4421, 0.7759], ["O", 0.7725, 0.4873, 0.946], ["Ta", 0.8384, 0.9142, 0.5057], ["O", 0.4065, 0.0727, 0.809], ["O", 0.231, 0.9908, 0.5206], ["Ta", 0.2224, 0.7586, 0.8202], ["Ti", 0.8114, 0.4661, 0.8126], ["Ti", 0.8861, 0.8729, 0.9229], ["O", 0.186, 0.0213, 0.7827], ["O", 0.9182, 0.8775, 0.981], ["O", 0.2306, 0.3811, 0.5977], ["Ti", 0.9482, 0.792, 0.7463], ["O", 0.4648, 0.399, 0.4684], ["O", 0.0111, 0.2516, 0.9109], ["O", 0.1016, 0.1389, 0.9792], ["O", 0.5716, 0.6381, 0.9694], ["O", 0.8474, 0.7889, 0.7941], ["O", 0.1606, 0.4424, 0.8077], ["O", 0.4763, 0.9082, 0.7343], ["Ti", 0.0037, 0.1989, 0.6751], ["O", 0.2478, 0.8641, 0.8595], ["Ta", 0.1854, 0.1464, 0.5117], ["O", 0.9445, 0.0105, 0.8145], ["Ti", 0.5341, 0.3163, 0.6806], ["O", 0.444, 0.3663, 0.9593], ["O", 0.6163, 0.62, 0.4537], ["O", 0.521, 0.1471, 0.4878], ["O", 0.057, 0.7264, 0.7092], ["Ta", 0.3738, 0.1342, 0.8613], ["O", 0.9078, 0.3459, 0.9794], ["O", 0.9451, 0.1429, 0.6231], ["Ta", 0.5724, 0.5073, 0.7685], ["Ti", 0.1563, 0.6472, 0.5093], ["O", 0.3696, 0.3221, 0.6937], ["O", 0.521, 0.3406, 0.5473], ["O", 0.1821, 0.2152, 0.651], ["Ti", 0.5846, 0.2707, 0.5911], ["O", 0.4262, 0.4647, 0.7914], ["O", 0.969, 0.9621, 0.4779], ["O", 0.2165, 0.486, 0.8826], ["O", 0.7383, 0.9871, 0.6838], ["O", 0.991, 0.5029, 0.915], ["O", 0.7105, 0.0635, 0.8608], ["O", 0.0674, 0.3295, 0.7036], ["O", 0.223, 0.9837, 0.9438], ["Ta", 0.6557, 0.1324, 0.9153], ["Ta", 0.6884, 0.1466, 0.5229], ["O", 0.0517, 0.1833, 0.5404], ["O", 0.7553, 0.0725, 0.7708], ["O", 0.4104, 0.0023, 0.8942], ["O", 0.3652, 0.8663, 0.6595], ["O", 0.1069, 0.662, 0.8557], ["Ta", 0.1273, 0.6032, 0.9148], ["O", 0.6646, 0.3997, 0.7993], ["O", 0.329, 0.6338, 0.8314], ["Ta", 0.2485, 0.2206, 0.7067], ["O", 0.2212, 0.2738, 0.7597], ["O", 0.3346, 0.6708, 0.6994], ["O", 0.7704, 0.7603, 0.9375], ["O", 0.8681, 0.6035, 0.8429], ["O", 0.1462, 0.5522, 0.645], ["O", 0.087, 0.7522, 0.5431], ["O", 0.5709, 0.4373, 0.7177], ["Ta", 0.4955, 0.6356, 0.8619], ["O", 0.5606, 0.6766, 0.7357], ["O", 0.9969, 0.0037, 0.9107], ["O", 0.4495, 0.8955, 0.4819], ["Ta", 0.322, 0.846, 0.5109], ["Ti", 0.912, 0.206, 0.5754], ["Ta", 0.8914, 0.3687, 0.9151], ["Ti", 0.3471, 0.9863, 0.7657], ["O", 0.2985, 0.8279, 0.7745], ["O", 0.5983, 0.1919, 0.7065], ["O", 0.2338, 0.4876, 0.9522], ["O", 0.3114, 0.6734, 0.5181], ["O", 0.8378, 0.0742, 0.5398], ["O", 0.4366, 0.4898, 0.882], ["O", 0.8712, 0.8044, 0.6366], ["O", 0.9584, 0.9413, 0.737], ["O", 0.6886, 0.9958, 0.4906], ["Ta", 0.1766, 0.6209, 0.6948], ["O", 0.3361, 0.3074, 0.8555], ["O", 0.0918, 0.6377, 0.9776], ["O", 0.2046, 0.1037, 0.8681], ["O", 0.7322, 0.2531, 0.4837], ["O", 0.1201, 0.5128, 0.5388], ["O", 0.8464, 0.3835, 0.86], ["Ta", 0.4679, 0.7821, 0.7], ["O", 0.2656, 0.2354, 0.9265], ["O", 0.7908, 0.7685, 0.7219], ["O", 0.5982, 0.7866, 0.6638], ["O", 0.5214, 0.1922, 0.8849], ["O", 0.2053, 0.8081, 0.4718], ["Ta", 0.9488, 0.7381, 0.8446], ["Ta", 0.7751, 0.9761, 0.8198], ["Ti", 0.7521, 0.8347, 0.6718], ["O", 0.7382, 0.5887, 0.7763], ["O", 0.7986, 0.7846, 0.4758], ["Ta", 0.0914, 0.4711, 0.5932], ["O", 0.2694, 0.0596, 0.607], ["O", 0.8391, 0.8627, 0.865], ["O", 0.4591, 0.7702, 0.89], ["O", 0.9099, 0.3993, 0.4549], ["Ta", 0.2749, 0.903, 0.6147], ["O", 0.3543, 0.8443, 0.5701], ["Ta", 0.332, 0.3825, 0.9182], ["Ti", 0.6913, 0.6271, 0.935], ["O", 0.9755, 0.6096, 0.5967], ["O", 0.5843, 0.1216, 0.5693], ["Ta", 0.0369, 0.0659, 0.7705], ["O", 0.6321, 0.348, 0.6391], ["Ta", 0.0775, 0.3733, 0.7627], ["O", 0.1204, 0.8377, 0.6193], ["O", 0.9889, 0.7511, 0.9062], ["O", 0.11, 0.6068, 0.4538], ["Ta", 0.9824, 0.7695, 0.5924], ["O", 0.7562, 0.0012, 0.9401], ["O", 0.2779, 0.2639, 0.4784], ["O", 0.1338, 0.1239, 0.4531], ["O", 0.6498, 0.8772, 0.8011]]}, "definitions": "The barrier for holes is the channel's valence edge less the insulator's, and that for electrons is the insulator's conduction edge less the channel's. By our own rule, the glass's valence edge passes over one filled level for every 20 anions, which in oxides usually puts it 0.2 to 0.7 eV under the highest, and with nitrogen can put it further. Its conduction edge passes over up to as many empty levels that are spread over fewer than ten atoms.", "run_times": ["r²SCAN and HSE06 on the channel's crystal in our DFT code (8 atoms): 46 s on 16 vCPUs (Intel Xeon).", "melt, quench and vibrations of the glass with PET-MAD, 6 runs (99 atoms): 1,526 to 2,087 s each on 4 vCPUs (AMD EPYC).", "r²SCAN relaxation of the glass in our DFT code, 6 runs (99 atoms): 142 to 1,364 s each on 16 vCPUs (AMD EPYC, Intel Xeon).", "levels of the glass in our DFT code, once with HSE06 and twice with dielectric-dependent PBE0, 6 runs (99 atoms): 264 to 452 s each on 16 vCPUs (AMD EPYC, Intel Xeon).", "melt and quench of the insulator on the channel with PET-MAD, 10 runs (232 atoms): 645 to 1,286 s each on 16 vCPUs (AMD EPYC, Intel Xeon).", "r²SCAN relaxation of the stack in our DFT code, 10 runs (232 atoms): 216 to 870 s each on 16 vCPUs (AMD EPYC, Intel Xeon)."]}